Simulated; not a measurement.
{"formula": "La2AgPtO6", "space_group": "C2/m", "property": "magnetic ground state among collinear orders", "method": {"name": "r²SCAN", "program": "dft", "known_error": "On insulators without a U in our tests, it told rightly whether a magnet has a net moment or is an antiferromagnet in 124 of 135, missed measured ordered moments by 0.4 μB on average, and gave an order to 9 of 22 that really have none. Its competing phases and elements may have used any of our builds. Put on one zero, their energies agreed within 0.13 meV per atom in nine of ten, but about one magnetic run in fifty ended in another state."}, "notes": ["The moments are spins alone, and a site's is that within a sphere whose radius is about 0.4 of its atom's shortest bond.", "A label such as O2 counts that element's sites, in the structure's order.", "The values with spin–orbit coupling rest on a further run, with no atom moved and the spins started along c. All the others leave it out."], "caution": "Some of these results are doubtful; see the notes after them.", "values": {"magnetic_order": "antiferromagnetic", "kind_of_order_is_decided_in_this_method": true, "net_moment_μB_per_formula_unit": 0.0, "site_moments_μB": {"Ag": [0.34, -0.34], "O2": [0.11, -0.11]}, "with_spin_orbit": {"sizes_of_spin_moments_μB": {"Ag": 0.34}}, "without_it_on_the_same_k_points": {"sizes_of_spin_moments_μB": {"Ag": 0.34}}, "list_of_orders": [{"order": "the ground state's order (spins opposed in all of the Ag–Ag pairs at 5.50 Å, all at 5.64 Å and half at 5.84 Å)", "energy_meV_per_magnetic_atom": -7.4}, {"order": "spins opposed in none of the Ag–Ag pairs at 5.50 Å, none at 5.64 Å and all at 5.84 Å", "energy_meV_per_magnetic_atom": -1.5}, {"order": "parallel spins", "energy_meV_per_magnetic_atom": 0}, {"order": "spins opposed in none of the Ag–Ag pairs at 5.50 Å, all at 5.64 Å and all at 5.84 Å", "energy_meV_per_magnetic_atom": 9.9}]}, "structure": {"cell": {"a": 10.309, "b": 5.497, "c": 5.643, "beta": 119.99}, "sites": [["Ag", "2a", 0, 0, 0], ["La", "4i", 0.2448, 0, 0.7295], ["Pt", "2d", 0, 0.5, 0.5], ["O", "4i", 0.2874, 0, 0.1777], ["O", "8j", 0.0764, 0.255, 0.3354]], "relaxed_in": "r²SCAN", "starting_structure": "a calculated one from the Alexandria database"}, "ground_state": {"method": "r²SCAN", "program": "dft", "energy_above_hull_meV_per_atom": 54}, "notes_on_the_results": {"notes": ["By their coarse meshes of k-points, the list's energies can be several meV off.", "Spins are opposed in all of the Ag–Ag pairs at 5.50 Å and in all at 5.64 Å. The spins form alternating (1 1 −1) layers, 3.9 Å apart.", "This is the lowest state found from seven collinear starts. The list's distances and energies, per Ag, are from rougher runs with fewer k-points, on the structure relaxed from parallel spins. With the full k-points, and relaxed only where that promised a gain, this state lies 7.4 meV per Ag below parallel spins. Relaxing this order promised next to no gain, so its structure is the one to which the parallel start relaxed. The list leaves out further states, from +11.3 up.", "Without a U, the gap in r²SCAN of a compound with moments on an open d shell can be several times too narrow."]}}